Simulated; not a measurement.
{"formula": "MnAu2Zn2", "space_group": "C2/m", "property": "electric field gradients and quadrupole couplings", "method": {"name": "r²SCAN", "program": "dft", "known_error": "These runs use the DFT code's usual PAW data, as the ground state did."}, "notes": ["The gradients are for atoms at rest. Vzz is the tensor's principal value of largest size. A coupling is the size of eQVzz/h, for the isotope's tabulated quadrupole moment Q (Stone, IAEA, INDC(NDS)-0833, 2021).", "Spin–orbit coupling is left out, which can move the gradients at and beside Au. In our tests it moved some heavy elements' by next to nothing, and Bi's in Bi₂Se₃ by over half.", "The gradients are those of the magnetic state, whose order, uneven filling of the orbitals or slight distortion can give a site a gradient or an asymmetry that the structure's symmetry forbids. Where it makes a site's atoms differ, the largest is given. An NQR line leaves out the hyperfine field of that order, which would split it.", "The remaining notes are on the crystal's structure and ground state.", "r²SCAN can give a metal moments that are too large, or that the real one lacks, and can choose the wrong order."], "caution": "Some of these results are doubtful; see the notes after them.", "values": {"sites": {"Mn": {"Vzz_1e21_V_per_m2": 4.52, "asymmetry": 0.11, "isotope": "55Mn", "quadrupole_coupling_size_MHz": 36.1, "highest_NQR_line_MHz": 10.8}, "Au": {"Vzz_1e21_V_per_m2": 7.07, "asymmetry": 0.74, "Vzz_axis": "along b", "isotope": "197Au", "quadrupole_coupling_size_MHz": 93.5, "highest_NQR_line_MHz": 50.8}, "Zn": {"Vzz_1e21_V_per_m2": -2.04, "asymmetry": 0.03, "isotope": "67Zn", "quadrupole_coupling_size_MHz": 6.03, "highest_NQR_line_MHz": 1.81}}}, "structure": {"cell": {"a": 9.061, "b": 3.875, "c": 6.163, "beta": 133.81}, "sites": [["Mn", "2a", 0, 0, 0], ["Au", "4i", 0.2124, 0, 0.6336], ["Zn", "4i", 0.4132, 0, 0.2169]], "relaxed_in": "r²SCAN", "starting_structure": "a calculated one from the Alexandria database"}, "ground_state": {"method": "r²SCAN", "program": "dft", "energy_above_hull_meV_per_atom": 22, "magnetic_order": "antiferromagnetic"}, "notes_on_the_results": {"notes": ["By Löwdin's projections in the DFT code, Au's d orbitals hold 9.73 electrons, and dxy + dx²−y² − (dxz + dyz)/2 − dz² is 0.00, with z along the axis of Vzz. These counts move charge from anions to cations, so they compare only between sites with like neighbours, and to about 0.03 electron. A positive imbalance makes Vzz more positive, but uneven p orbitals, which aren't counted, often outweigh it.", "The gradient at Au is less sure than the known error says. Those of linear gold(I) were 11 to 38% too small, and those of square-planar gold(III) up to 1.9 mm/s off, most of all where the measured one is near zero.", "At Mn and Zn, a coarser mesh of k-points may change the gradient by up to a quarter, or by 0.04 × 10²¹ V/m² where it is small."]}, "run_times": {"this_property": ["r²SCAN single point with electric field gradients (10 atoms, 2,700 k-points, spin-polarised): 6.2 min on 16 vCPUs (Intel Xeon).", "r²SCAN single point with electric field gradients on a coarser k-mesh as a check (10 atoms, 1,296 k-points, spin-polarised): 95 s on 16 vCPUs (Intel Xeon).", "r²SCAN single point (10 atoms, 648 k-points, spin-polarised): 45 s on 16 vCPUs (AMD EPYC).", "Together these used 2.3 vCPU-hours."]}}